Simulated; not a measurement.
{"formula": "YCu2", "space_group": "Imma", "property": "the elastic constants, and the bulk, shear and Young's moduli", "method": {"name": "small strains, starting from the crystal as relaxed in r²SCAN+rVV10", "program": "our DFT code", "run_in": "r²SCAN+rVV10", "as_run": ["Our DFT code strained the relaxed crystal, in r²SCAN+rVV10."], "in_general": "The cell is strained slightly along each independent direction, its atoms are relaxed, and the elastic constants are read from the stresses, in the ground state's own method and magnetic order. The moduli are Hill's means for a dense polycrystal at 0 K. They say how a perfect crystal gives at first, and nothing of when it yields or breaks. Our DFT code, VASP or ABINIT gives the forces and stresses, and our own scripts fit the constants to them. Outside our DFT code they also relax the atoms, and they correct VASP's stress for its cutoff."}, "notes": ["Our DFT code strained the relaxed crystal, in r²SCAN+rVV10."], "values": {"bulk_modulus_in_GPa": 92, "shear_modulus_in_GPa": 19, "Young's_modulus_in_GPa": 54}, "structure": {"cell": {"a": 4.252, "b": 6.804, "c": 7.217}, "sites": [["Y", "4e", 0, 0.25, 0.0445], ["Cu", "8h", 0, 0.0538, 0.6649]], "relaxed_in": "r²SCAN+rVV10", "starting_structure": "a measured one from the Crystallography Open Database"}, "notes_on_the_results": {"notes": ["Elastic constants in GPa (atoms relaxed under strains of about 2%, x along a and y in the plane of a and b): C₁₁ = 141, C₁₂ = 67.8, C₁₃ = 98.8, C₂₂ = 115, C₂₃ = 63.1, C₃₃ = 127, C₄₄ = 12.6, C₅₅ = 28.0, C₆₆ = 12.6.", "A polycrystal, by Hill's mean: bulk modulus 91.8 GPa, shear modulus 19.2 GPa, Young's modulus 54.0 GPa, Poisson's ratio 0.40."]}, "run_times": {"this_calculation": ["Our DFT code, r²SCAN+rVV10 relaxation in a fixed cell for the elastic constants, 6 runs (6 atoms, 16×16×16 k-mesh): from 1.9 min (4 steps) to 6.7 min (5 steps) on 16 vCPUs, summing to 21 min."]}}